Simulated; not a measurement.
{"film": "RuAl", "face": "RuAl(100)", "precursor": "Ru(Me-amd)2(CO)2", "co_reactants": ["Al(CH3)3"], "abbreviations": {"HMe-amd": "N,N'-dimethylacetamidine, C4H10N2", "Me-amd": "N,N'-dimethylacetamidinate, C4H9N2"}, "about": "A calculated cycle of thermal atomic layer deposition (ALD), in growth on one face of the film itself, so it says nothing of nucleation on another material. Its values are calculated, and use a measurement only where they say so. The precursor and the process may never have been tried, and volatility wasn't calculated. * marks an adsorbed species, (g) a gas and (s) a solid. Formulas show which atoms are joined, and no multiple bonds.", "caveat": "In rev-vdW-DF2's tests of this slab with Cl, CO and an adatom, a finer k-mesh than the energies' moved an energy of adsorption by up to 0.02 eV (0.9%), a wider cell (where the site was the same) by 0.02 eV (0.9%), and more held layers by 0.02 eV (1.2%), where the percentages are of those energies' mean size.", "series": ["Thermal ALD on RuAl(100) with Al(CH3)3, in which the metal's precursor changes", "Thermal ALD on RuAl(100) from Ru(Me-amd)2(CO)2, in which the co-reactant changes", "Thermal ALD from Ru(Me-amd)2(CO)2 and Al(CH3)3, in which the film or its face changes"], "conditions": "Ru(Me-amd)2(CO)2 at 10 Pa for 2 s, then Al(CH3)3 at 100 Pa for 10 s, each followed by 5 s in vacuum. Single Al(CH3)3 units are in equilibrium with larger molecules, which are taken to land as such units with no barrier.", "method": {"slab": "The slab was cut from the crystal at rev-vdW-DF2's lattice (a = 2.993 Å), and is 8.8 Å thick, with its lowest 57% of atoms held and Al outermost. In rev-vdW-DF2 it had the lowest surface energy of 8 endings of 5 low-index faces that aren't polar, each in its smallest cell, at chemical potentials midway between those of the film's equilibria with its two neighbouring solids.", "dft": "Plane-wave PAW DFT in our DFT code. Each adsorbed fragment and each step was calculated alone on a slab about 11 to 14 Å wide. Learned potentials proposed poses and paths, and rev-vdW-DF2 gave the structures and the adsorbates' harmonic vibrations. r²SCAN+rVV10, optB88-vdW and RPBE are single points on those. optB88-vdW is close kin to rev-vdW-DF2, so their agreement shows little. RPBE has no dispersion, and can leave a molecule unbound on those structures, which acts as a false barrier to its landing, so its kinetics means little for bulky precursors.", "network": "The steps were listed by rule: the loss of each ligand, the scissions of small fragments, chosen transfers of H and of ligands, and the ways to volatile products. A step outside that list may be faster. A metal complex or silane that any of our cycles doses is taken only in the pose in which it lands, even where a step makes it on the face. Some have a form that is lower by 0.2 to about 2 eV, so such a step can be far too slow. A larger ligand breaks down only by the one or two routes that a rough search with the learned potential PET-MAD found easiest, and takes H in one order. That choice matters: for one Ru precursor, adding other cycles' carbon fragments cut the growth 7 to 600 times, and the precursor's own deposition thousands of times. The co-reactant by itself runs on all this cycle's steps, which depend on the precursor's ligands, so its own deposit, and whether growth counts as self-limited, can differ greatly between cycles on one face.", "rates": "Harmonic transition-state theory, on the adsorbates' own modes less a saddle's lowest, with those under 50 cm⁻¹ raised to that, and ideal gases with their full entropy. There's no tunnelling, and equivalent paths count once. Diffusion and a molecule's landing in its adsorbed state are assumed to have no barrier. An atom joins or leaves a solid, with no barrier, as a bare adatom. On a flat face a lone one usually lies well above the solid, so the last ligand may leave more easily at a real step or island. A metal atom can also do so with one of the face's O, as at a kink, and in a further run with one halogen. Either can give etching, which may or may not be real. Where DFT's layers of a compound film's own elements, or of Al or Zn, gather into islands, atoms also pass straight between those and the solids, which can speed etching as well as growth, though a step's values are a lone adatom's. Other atoms first have to leave theirs.", "simulation": "Our own mean-field rate equations, with 15 sites a nm² and nothing fitted to measurements, ran from the clean face for up to 100 cycles. Residues can go on building up for thousands, so even a growth that isn't marked as still changing may later fall, or stop. By-products never return, one with a metal, Si or B but no C or H leaves no faster than its vapour pressure in that functional allows (where it isn't also a reactant, and the calculated solids and 100 Pa of O2 can make it up; RPBE's is often many powers of ten above the others', and can give false etching), and the face keeps its structure. In a cycle, residues stay on top and block the face, and a solid that their chemical potentials favour is only noted. The precursor was also run by itself, on the steps that all its cycles on this face share, and once more with its metal's carbides, nitrides, oxides and phosphides free to grow and one atomic layer of the film within reach. Any carbon of its own can also become graphite, with no barrier, in a third such run, and in no other. In those three its own O, and its N except on a nitride, are crowded as its other fragments are. No other solid has a surface of its own, so the model can miss the growth of an oxide that ends a real window. The cycles ended sooner only where they repeated exactly, or were very slow to integrate. Any others are marked as still changing if their deposit varied by over 5% plus 0.005 atoms a nm² in the last 30, unless they swing. A swing's mean can depend on the time steps. The metal and each calculated compound of the film's two elements can grow, with no barrier to nucleation or to mixing, though a bare metal atom reaches a compound only through its pure solid, and one atomic layer of the earlier film can react in each cycle, or in the whole of a reactant's run by itself. Many windows rest on that depth. Bare foreign adatoms that are under 1e-20 a site name no solid, unless the face also holds islands of them, or bare carbon chains.", "crowding": "A fragment's binding weakens as in DFT's layers of it, or of one with the same two or more atoms other than H, and steeply beyond the densest, which a small cell can make too sharp for a large ligand. Any other, and NH3, is raised by the layer's spreading pressure times its van der Waals footprint, and if it's volatile by at most its binding. Any attraction in DFT's layers is left out, unless single atoms gather into islands. A gas with a calculated vapour pressure counts as volatile above 1e-4 Pa, a sharp switch that can itself start or stop the growth. Only this cycle's own layers lend their curves, so another cycle on this face may crowd the same fragment differently. A molecule that may lie on top of the layer takes almost no room, so one that evaporates slowly can pile up past a layer. A metal complex's saddle is raised as its reactants are, and any other by the mean of its two sides. There are no hydrogen bonds between unlike species, so NH3 and H2O are hindered too much. In 5678 of our rev-vdW-DF2 calculations of a fragment or a saddle in a layer of another, made after this rule was chosen, the mean rise was 0.52 eV, and 0.80 eV by this rule, whose mean error was 0.50 eV (77% of the rises' mean size). 40% of those layers were of O, CO, Cl or F, and 75% on pure metals. A full layer can jam, since a step's products need their whole size in it, which can give a false lack of growth. Growth can be very sensitive to those sizes: making one residue 7% smaller cut one cycle's a hundredfold, and giving fragments that differ only in H their own sizes, in place of one, moved some onsets by over 200 K, in several functionals alike. The model also assumes that H crowds only H, that bare metal atoms crowd only each other, that a co-reactant's own O, N, halogen, Si, B, Al or Zn species crowd only each other (but for O beside a halide or oxide precursor), and that all the rest crowd each other. In DFT's layers those groups do crowd each other. The assumption stands in for a real layer's defects and for reactions on top of it, so the groups' amounts can add up to more than a real face holds. One further run has a single group. Where a layer was calculated in two cells, and its lone fragment binds more strongly in the wider one than in the narrower, that gain is left out, as is any smaller repulsion."}, "checks_against_measurements": ["This model missed our pass mark against published processes (70% of each outcome right, and temperatures within 50 K, better than guessing their median and 75% in order). So did an earlier version, whose cases guided its changes. It ran at its own doses, on flat faces, and is fitted to no case, but wasn't built blind to any. Growth counted, self-limited or not, at any temperature that the paper tried, unless one foreign solid stayed favoured. The figures are rev-vdW-DF2's. Its new cases are too few for a pass. Of 6 processes that grew the metal, it grew it in 3, but all of those are just old cases with one more dose. In 6 that grew an oxide or a nitride, it grew no metal, but nothing else either. For 7 precursors, its temperatures of decomposition were a mean 219 K from the published ones (42% of the absolute temperature; +162 K with its sign), or 120 K (23%; +40 K) if their carbon can become graphite, against 85 K for guessing their median. Many of the published ones are only upper bounds, and one is disputed. On the old cases, which are no test of the changes, it grew the metal in 19 of the 24 that did (RPBE in 4, and rev-vdW-DF2 in 2 if every adsorbate crowds every other), and wrongly in 3 of the 11 that didn't. It was off by 78 K (16%; +58 K) in 18 lowest reported temperatures of growth, against 47 K for guessing, and by 267 K (50%; +255 K) in 8 of decomposition, or 126 K (24%; +37 K) with graphite, against 86 K. Temperatures outside 50 to 650 °C count as those ends, and without graphite 9 of the 15 precursors didn't decompose below 650 °C. Most of the processes that grew the metal burn the ligands of Ru, Rh or Ir, and none confirms the model's growth from a chloride, or of a silicide or an aluminide.", "Against the tabulated enthalpies of 26 whole reactions of 12 precursors (halides, carbonyls and RuO₄), for each molecule of precursor, the mean absolute error was 1.57 eV (47% of the mean size) in rev-vdW-DF2, 1.59 (47%) in r²SCAN+rVV10, 1.94 (57%) in optB88-vdW and 1.76 (52%) in RPBE. Every one was too far uphill in every method, so the methods' spread doesn't show this error. VASP repeated three of them in all but RPBE, and was a further 0.05 to 0.36 eV uphill (2% to 13% of the error). In rev-vdW-DF2, 93 differences between them of over 0.3 eV (5.1 on average) were 15% off, and 95% had the right sign. So rev-vdW-DF2 missed our pass mark (0.5 eV and 15%). For 3 that burn two precursors' ligands, the mean absolute error was 5.53 eV (8.9% of the mean size) in rev-vdW-DF2, 4.46 (7.1%) in r²SCAN+rVV10, 5.67 (9.1%) in optB88-vdW and 4.88 (7.8%) in RPBE. So rev-vdW-DF2 missed our pass mark (the same).", "Against 15 barriers of small molecules on Ru, Rh, Ir and NiAl, derived from measurements (three are those of functionals that match molecular beams, one of them RPBE), the mean absolute error was 0.41 eV (46% of the mean size) in rev-vdW-DF2, 0.50 (55%) in r²SCAN+rVV10, 0.35 (39%) in optB88-vdW and 0.16 (18%) in RPBE. On average rev-vdW-DF2 put the 7 from the gas 0.56 eV (77%) too low, the 5 splittings on the surface 0.29 eV (31%) too low and the 3 recombinations 0.28 eV (22%) too high. In rev-vdW-DF2, 29 differences between them of over 0.2 eV (0.87 on average) were 58% off, and 86% had the right sign. So rev-vdW-DF2 missed our pass mark (0.2 eV and 25%, with differences under 50% off and 85% right in sign). RPBE met it. Trends between faces are barely tested. No measured case had a halogen, a precursor or a large ligand, or was on Mo or a silicide.", "Against 9 binding energies of H, O and small molecules on Ru, Rh and Ir, derived from measurements, the mean absolute error was 0.33 eV (29% of the mean size) in rev-vdW-DF2, 0.49 (43%) in r²SCAN+rVV10, 0.33 (29%) in optB88-vdW and 0.29 (25%) in RPBE. In rev-vdW-DF2, all of them were too strong. RPBE's error is mostly that of NH₃ and two alkanes, which it binds too weakly or not at all. In rev-vdW-DF2, 7 differences between them of over 0.2 eV (0.61 on average) were 25% off, and 100% had the right sign. So rev-vdW-DF2 missed our pass mark (0.2 eV and 25%, with differences under 50% off and 85% right in sign). Trends between faces are barely tested. No measured case had a halogen, a precursor or a large ligand, or was on Mo or a compound."], "this_network": {"fragments": 84, "steps": {"with a saddle": 133, "with no saddle on their lowest proposed path": 2, "with an estimated top": 1, "left out for want of a value": 1}, "layers": 20, "left_out": ["Ru(Me-amd)2(CO)2* + H* → Ru(Me-amd)(CO)2* + HMe-amd*"]}, "how_steps_are_given": "Each functional's list is the reaction energy and the barrier (electronic, in eV), and log10 of the rate constant per second at 200, 300 and 400 °C. All are for the bare face, and count from reactants that lie apart, so crowding changes them. A rate is the constant times each reactant's coverage, and a landing's is for one site at its dose's pressure. The bonds and the prefactor are rev-vdW-DF2's, and the prefactor goes with the electronic barrier at 300 °C. The lists of fastest steps rank only scissions, chosen transfers and desorption, and not additions or most other reverse steps, which may be faster.", "cycle": {"simulation": "rev-vdW-DF2's at 375 °C", "outcome": "unlimited growth, off the film's composition, with solid AlN favoured; the co-reactant by itself, from the clean face, goes on depositing its own metal", "its last cycle's balance for each Ru atom, to two figures, without traces but with side reactions, which an endless supply of gas can make huge": "Ru(Me-amd)2(CO)2(g) + 8 Al(CH3)3(g) → 0.077 Ru4Al13(s) + 0.68 RuAl6(s) + 2.9 Al(s) + 1.8 CH3CHNCH3(g) + 0.047 C2H4(g) + 0.74 CH2NH(g) + 0.76 C2H2(g) + 0.61 HCN(g) + 2 CO(g) + 0.48 H2(g) + 0.29 N2(g) + 24 CH3(g) + 0.17 CH4(g) + 0.28 NH3(g)", "route": "One closed route along that cycle's net flows, for one unit of RuAl6. Others run beside it, so its net reaction needn't be the balance. By rev-vdW-DF2's free energies, about 1e-2 Pa of each by-product would stop it, and the model lets none build up.", "net": {"reaction": "Ru(Me-amd)2(CO)2(g) + 6 Al(CH3)3(g) → RuAl6(s) + 2 CH3CHNCH3(g) + CH2NH(g) + HCN(g) + 2 CO(g) + 18 CH3(g)", "electronic energy, and free energy at 200, 300 and 400 °C with each gas at 1 bar, in eV": {"rev-vdW-DF2": [34.89, 21.9, 19.59, 17.31], "r²SCAN+rVV10": [32.07, 19.08, 16.77, 14.5], "optB88-vdW": [34.98, 21.99, 19.68, 17.41], "RPBE": [31.3, 18.31, 16.0, 13.73]}, "agreement": "The functionals agree on the sign at 300 °C, where they differ by up to 3.68 eV, or 20% of its mean size.", "by_other_methods": {"about": "Enthalpy at 298 K, partly from measurement. The gases and the solid's free atoms are in each method, in Gaussians, with rev-vdW-DF2's vibrations. The atoms condense by their elements' measured enthalpies of sublimation (CRC Handbook, 2000), and a compound forms from its elements in rev-vdW-DF2. It has no spin–orbit coupling, whose lowering of a heavy atom would put deposition further downhill. No rate or simulation uses it. Against the tabulated enthalpies of 12 reductions of gaseous halides and oxides by H₂, the mean absolute error was 0.46 eV (20% of the mean size) in ωB97M-V, 0.55 (23%) in ωB97M(2) and 0.35 (15%) in CCSD(T). So ωB97M-V missed our pass mark (0.5 eV and 15%). On the 26 reactions by which the slabs' methods were checked, the mean absolute error was 0.72 eV (21% of the mean size) in ωB97M-V, 0.85 (25%) in ωB97M(2) and 0.32 (9.4%) in CCSD(T). On the 3 that burn ligands, the mean absolute error was 1.68 eV (2.7% of the mean size) in ωB97M-V, 1.68 (2.7%) in ωB97M(2) and 0.32 (2.1%) in CCSD(T) (on the 1 that gave a value). No scored case had Rh or Ir.", "enthalpy_at_25_°C_eV": {"CCSD(T)": 31.6, "ωB97M-V": 32.78, "ωB97M(2)": 33.34}}}, "doses": [{"dose": "Ru(Me-amd)2(CO)2", "sum": "Ru(Me-amd)2(CO)2(g) → Ru(CO)* + 2 CH3CHNCH3(g) + CH2NH(g) + HCN(g) + CO(g)", "steps": [{"step": "Ru(Me-amd)2(CO)2(g) → Ru(Me-amd)2(CO)2*", "rev-vdW-DF2": [-2.19, 0.0, 3.6, 3.6, 3.6], "r²SCAN+rVV10": [-2.23, 0.0, 3.6, 3.6, 3.6], "optB88-vdW": [-2.43, 0.0, 3.6, 3.6, 3.6], "RPBE": [-0.07, 0.0, -4.8, -4.8, -4.8]}, {"step": "Ru(Me-amd)2(CO)2* → Ru(Me-amd)2(CO)* + CO*", "note": "Its top is the highest of several saddles.", "rev-vdW-DF2": [-2.17, 0.93, 3.4, 5.1, 6.4], "r²SCAN+rVV10": [-2.27, 0.84, 4.5, 6.0, 7.1], "optB88-vdW": [-2.14, 0.99, 2.8, 4.6, 5.9], "RPBE": [-1.94, 1.03, 2.4, 4.3, 5.7], "bonds_at_the_saddle": "Ru–C 2.81 Å", "log10_prefactor": 13.3}, {"step": "Ru(Me-amd)2(CO)* → Ru(Me-amd)(CO)* + Me-amd*", "rev-vdW-DF2": [-0.76, 0.39, 9.6, 10.3, 10.8], "r²SCAN+rVV10": [-0.59, 0.56, 7.8, 8.8, 9.5], "optB88-vdW": [-0.8, 0.35, 10.1, 10.7, 11.1], "RPBE": [-1.14, 0.26, 11.0, 11.5, 11.8], "bonds_at_the_saddle": "Ru–N 2.96 Å", "log10_prefactor": 13.7}, {"step": "Ru(Me-amd)(CO)* → Ru(CO)* + Me-amd*", "rev-vdW-DF2": [0.06, 0.8, 4.7, 6.2, 7.3], "r²SCAN+rVV10": [0.27, 0.83, 4.4, 6.0, 7.1], "optB88-vdW": [0.0, 0.72, 5.6, 7.0, 7.9], "RPBE": [-0.52, 0.55, 7.3, 8.4, 9.2], "bonds_at_the_saddle": "Ru–N 3.81 Å", "log10_prefactor": 13.3}, {"step": "Me-amd* → CH3CNCH3* + CH3N*", "times": "2", "rev-vdW-DF2": [0.78, 1.19, 0.7, 2.8, 4.2], "r²SCAN+rVV10": [0.95, 1.43, -1.8, 0.7, 2.4], "optB88-vdW": [0.7, 1.1, 1.7, 3.6, 4.9], "RPBE": [0.81, 1.4, -1.6, 0.9, 2.6], "bonds_at_the_saddle": "N–C 2.00 Å", "log10_prefactor": 13.2}, {"step": "CH3N* → CH2N* + H*", "rev-vdW-DF2": [0.3, 0.55, 8.1, 8.9, 9.5], "r²SCAN+rVV10": [0.51, 0.72, 6.4, 7.5, 8.3], "optB88-vdW": [0.21, 0.51, 8.6, 9.3, 9.8], "RPBE": [0.07, 0.45, 9.1, 9.8, 10.2], "bonds_at_the_saddle": "C–H 1.69 Å", "log10_prefactor": 13.8}, {"step": "CH2N* → HCN* + H*", "rev-vdW-DF2": [0.33, -3.7, -0.8, 1.2], "r²SCAN+rVV10": [0.33, 1.78, -4.4, -1.4, 0.7], "optB88-vdW": [0.36, 1.83, -4.9, -1.8, 0.3], "RPBE": [0.64, 2.04, -7.2, -3.7, -1.2], "bonds_at_the_saddle": "C–H 1.55 Å", "log10_prefactor": 14.2}, {"step": "HCN* → HCN(g)", "rev-vdW-DF2": [1.54, 1.54, 1.4, 4.2, 6.1], "r²SCAN+rVV10": [1.64, 1.64, 0.3, 3.3, 5.4], "optB88-vdW": [1.5, 1.5, 1.8, 4.5, 6.4], "RPBE": [0.8, 0.8, 9.3, 10.7, 11.7], "log10_prefactor": 17.7}, {"step": "CO* → CO(g)", "rev-vdW-DF2": [0.86, 0.86, 6.8, 8.2, 9.2], "r²SCAN+rVV10": [0.86, 0.86, 6.7, 8.2, 9.1], "optB88-vdW": [0.88, 0.88, 6.6, 8.0, 9.0], "RPBE": [0.59, 0.59, 9.6, 10.5, 11.1], "log10_prefactor": 15.7}, {"step": "CH3CNCH3* + H* → CH3CHNCH3*", "times": "2", "rev-vdW-DF2": [0.0, 0.44, 7.7, 8.5, 9.0], "r²SCAN+rVV10": [-0.06, 0.42, 7.9, 8.6, 9.2], "optB88-vdW": [0.06, 0.49, 7.1, 8.0, 8.6], "RPBE": [0.21, 0.56, 6.4, 7.4, 8.1], "bonds_at_the_saddle": "C–H 1.59 Å", "log10_prefactor": 12.3}, {"step": "CH3CHNCH3* → CH3CHNCH3(g)", "times": "2", "rev-vdW-DF2": [1.43, 1.43, 3.4, 5.9, 7.7], "r²SCAN+rVV10": [4.4, 6.8, 8.4], "optB88-vdW": [1.54, 1.54, 2.2, 5.0, 6.9], "RPBE": [0.52, 0.52, 13.0, 13.1, 13.1], "log10_prefactor": 18.5}, {"step": "CH3N* + H* → CH3NH*", "rev-vdW-DF2": [-0.61, 0.78, 5.7, 7.2, 8.2], "r²SCAN+rVV10": [-0.77, 0.7, 6.6, 7.9, 8.8], "optB88-vdW": [-0.54, 0.9, 4.5, 6.1, 7.3], "RPBE": [-0.75, 0.71, 6.5, 7.8, 8.7], "bonds_at_the_saddle": "N–H 1.50 Å", "log10_prefactor": 14.1}, {"step": "CH3NH* → CH2NH* + H*", "rev-vdW-DF2": [0.62, 0.3, 2.6, 4.1], "r²SCAN+rVV10": [0.87, 1.46, -1.0, 1.4, 3.2], "optB88-vdW": [0.53, 1.32, 0.5, 2.7, 4.2], "RPBE": [0.66, 1.35, 0.2, 2.4, 4.0], "bonds_at_the_saddle": "C–H 1.92 Å", "log10_prefactor": 14.3}, {"step": "CH2NH* → CH2NH(g)", "rev-vdW-DF2": [1.74, 1.74, -0.4, 2.7, 4.9], "r²SCAN+rVV10": [1.69, 1.69, 0.2, 3.2, 5.3], "optB88-vdW": [1.82, 1.82, -1.2, 2.1, 4.4], "RPBE": [1.18, 1.18, 5.6, 7.7, 9.1], "log10_prefactor": 18.1}]}, {"dose": "Al(CH3)3", "sum": "6 Al(CH3)3(g) + Ru(CO)* → RuAl6(s) + CO(g) + 18 CH3(g)", "steps": [{"step": "Al(CH3)3(g) → Al(CH3)3*", "times": "6", "rev-vdW-DF2": [-1.49, 0.0, 5.0, 4.9, 4.9], "r²SCAN+rVV10": [0.0, 5.0, 4.9, 4.9], "optB88-vdW": [-1.47, 0.0, 5.0, 4.9, 4.9], "RPBE": [-0.55, 0.0, 4.2, 3.4, 2.9]}, {"step": "Al(CH3)3* → Al(CH3)2* + CH3*", "times": "6", "rev-vdW-DF2": [0.43, 0.95, 3.7, 5.4, 6.6], "r²SCAN+rVV10": [0.63, 1.13, 1.8, 3.8, 5.3], "optB88-vdW": [0.37, 0.91, 4.1, 5.8, 6.9], "RPBE": [0.24, 0.85, 4.7, 6.3, 7.3], "bonds_at_the_saddle": "Al–C 3.68 Å", "log10_prefactor": 13.7}, {"step": "Al(CH3)2* → Al(CH3)* + CH3*", "times": "6", "rev-vdW-DF2": [0.34, 0.6, 6.4, 7.4, 8.2], "r²SCAN+rVV10": [0.66, 0.93, 2.8, 4.5, 5.7], "optB88-vdW": [0.33, 0.55, 6.9, 7.9, 8.6], "RPBE": [0.27, 0.68, 5.5, 6.7, 7.6], "bonds_at_the_saddle": "Al–C 3.56 Å", "log10_prefactor": 12.7}, {"step": "Ru(CO)* → Ru* + CO*", "rev-vdW-DF2": [1.42, 1.91, -8.1, -4.6, -2.2], "r²SCAN+rVV10": [1.49, 1.99, -9.0, -5.4, -2.8], "optB88-vdW": [1.35, 1.91, -8.1, -4.6, -2.2], "RPBE": [1.37, 2.17, -10.9, -7.0, -4.2], "bonds_at_the_saddle": "Ru–C 3.42 Å", "log10_prefactor": 12.2}, {"step": "Al(CH3)* → Al* + CH3*", "times": "6", "rev-vdW-DF2": [-0.21, 0.18, 10.7, 11.0, 11.3], "r²SCAN+rVV10": [-0.04, 0.4, 8.4, 9.1, 9.6], "optB88-vdW": [-0.28, 0.11, 11.5, 11.7, 11.8], "RPBE": [-0.32, 0.21, 10.4, 10.8, 11.1], "bonds_at_the_saddle": "Al–C 2.97 Å", "log10_prefactor": 12.7}, {"step": "CO* → CO(g)", "values": "as above"}, {"step": "CH3* → CH3(g)", "times": "18", "rev-vdW-DF2": [2.35, 2.35, -8.4, -4.3, -1.4], "r²SCAN+rVV10": [2.12, 2.12, -5.9, -2.2, 0.3], "optB88-vdW": [2.38, 2.38, -8.7, -4.5, -1.6], "RPBE": [2.03, 2.03, -5.0, -1.5, 1.0], "log10_prefactor": 16.4}, {"step": "Ru* → Ru(s)", "reaction_energy_eV": {"rev-vdW-DF2": -1.54, "r²SCAN+rVV10": -1.83, "optB88-vdW": -1.37, "RPBE": -1.11}}, {"step": "4/13 Ru(s) + Al* → 1/13 Ru4Al13(s)", "times": "13/4", "reaction_energy_eV": {"rev-vdW-DF2": -1.43, "r²SCAN+rVV10": -1.78, "optB88-vdW": -1.38, "RPBE": -1.39}}, {"step": "1/11 Ru4Al13(s) + Al* → 4/11 RuAl6(s)", "times": "11/4", "reaction_energy_eV": {"rev-vdW-DF2": -0.8, "r²SCAN+rVV10": -1.06, "optB88-vdW": -0.71, "RPBE": -0.76}}]}]}, "competing_reactions": {"fastest_steps_of_each_reactant_and_ligand": {"Ru(Me-amd)2(CO)2*": [{"step": "Ru(Me-amd)2(CO)2* → Ru(Me-amd)2(CO)* + CO*", "values": "as above"}, {"step": "Ru(Me-amd)2(CO)2* → Ru(Me-amd)(CO)2* + Me-amd*", "rev-vdW-DF2": [-3.64, 1.0, 1.9, 3.8, 5.1], "r²SCAN+rVV10": [-3.81, 1.0, 2.0, 3.8, 5.1], "optB88-vdW": [-3.5, 0.98, 2.2, 4.0, 5.3], "RPBE": [-3.47, 0.79, 4.1, 5.6, 6.7], "bonds_at_the_saddle": "Ru–N 2.28 Å", "log10_prefactor": 12.6}, {"step": "Ru(Me-amd)2(CO)2* → Ru(Me-amd)2(CO)2(g)", "rev-vdW-DF2": [2.19, 2.19, -1.2, 2.9, 5.7], "r²SCAN+rVV10": [2.23, 2.23, -1.6, 2.5, 5.3], "optB88-vdW": [2.43, 2.43, -3.7, 0.8, 3.9], "RPBE": [0.07, 0.07, 13.0, 13.1, 13.1], "log10_prefactor": 22.1}], "Al(CH3)3*": [{"step": "Al(CH3)3* → Al(CH3)3(g)", "rev-vdW-DF2": [1.49, 1.49, 3.7, 6.3, 8.1], "r²SCAN+rVV10": [1.4, 4.4, 6.5], "optB88-vdW": [1.47, 1.47, 3.9, 6.5, 8.2], "RPBE": [0.55, 0.55, 13.0, 13.1, 13.1], "log10_prefactor": 19.4}, {"step": "Al(CH3)3* → Al(CH3)2* + CH3*", "values": "as above"}], "Me-amd*": [{"step": "Me-amd* → CH3CNCH3* + CH3N*", "values": "as above"}, {"step": "Me-amd* → CH3NC(CH3)NCH2* + H*", "rev-vdW-DF2": [0.43, 1.59, -2.8, -0.2, 1.7], "r²SCAN+rVV10": [0.69, 1.66, -3.6, -0.9, 1.1], "optB88-vdW": [0.34, 1.67, -3.7, -0.9, 1.1], "RPBE": [0.48, 1.75, -4.6, -1.6, 0.5], "bonds_at_the_saddle": "C–H 1.50 Å", "log10_prefactor": 13.8}], "CO*": [{"step": "CO* → CO(g)", "values": "as above"}, {"step": "CO* → C* + O*", "rev-vdW-DF2": [-0.47, 0.68, 4.5, 5.7, 6.5], "r²SCAN+rVV10": [-0.29, 0.87, 2.5, 4.0, 5.1], "optB88-vdW": [-0.59, 0.61, 5.3, 6.3, 7.0], "RPBE": [-0.27, 1.0, 1.1, 2.9, 4.1], "bonds_at_the_saddle": "C–O 2.13 Å", "log10_prefactor": 11.7}], "CH3*": [{"step": "CH3* → CH2* + H*", "rev-vdW-DF2": [0.78, 1.94, -7.1, -3.8, -1.4], "r²SCAN+rVV10": [1.02, 2.0, -7.7, -4.3, -1.8], "optB88-vdW": [0.7, 2.04, -8.2, -4.7, -2.2], "RPBE": [0.83, 2.09, -8.7, -5.1, -2.5], "bonds_at_the_saddle": "C–H 1.45 Å", "log10_prefactor": 13.3}, {"step": "CH3* → CH3(g)", "values": "as above"}]}, "the_precursor_alone": {"about": "One dose and purge of the precursor on the clean face at 400 °C, in rev-vdW-DF2's simulation.", "gases_given_off_less_taken_up_per_nm2": {"CH3CHNCH3(g)": 5.2, "Ru(Me-amd)2(CO)2(g)": -3.2, "CO(g)": 3.2, "NH3(g)": 1.9, "CH2NH(g)": 1.7, "C2H2(g)": 1.5, "C2H4(g)": 1.3}, "left_on_each_nm2": {"Ru(CO)*": 2.9, "N*": 2.0, "CHCN*": 0.87, "Ru(CO)2*": 0.16}, "one_of_its_routes": "Ru(Me-amd)2(CO)2(g) → Ru(CO)* + 8/5 CH3CHNCH3(g) + 2 CH2NH(g) + 1/5 C2H2(g) + 2/5 CHCN* + CO(g)", "steps": [{"step": "Ru(Me-amd)2(CO)2(g) → Ru(Me-amd)2(CO)2*", "values": "as above"}, {"step": "Ru(Me-amd)2(CO)2* → Ru(Me-amd)2(CO)* + CO*", "values": "as above"}, {"step": "Ru(Me-amd)2(CO)* → Ru(Me-amd)(CO)* + Me-amd*", "values": "as above"}, {"step": "Ru(Me-amd)(CO)* → Ru(CO)* + Me-amd*", "values": "as above"}, {"step": "Me-amd* → CH3NC(CH3)NCH2* + H*", "times": "2/5", "values": "as above"}, {"step": "CH3NC(CH3)NCH2* → CH3NC(CH3)NCH* + H*", "times": "2/5", "rev-vdW-DF2": [0.93, 1.47, -0.6, 1.9, 3.6], "r²SCAN+rVV10": [1.0, 1.57, -1.7, 1.0, 2.9], "optB88-vdW": [0.94, 1.47, -0.6, 1.9, 3.6], "RPBE": [1.12, 1.51, -1.1, 1.5, 3.3], "bonds_at_the_saddle": "C–H 1.92 Å", "log10_prefactor": 14.8}, {"step": "Me-amd* → CH3CNCH3* + CH3N*", "times": "8/5", "values": "as above"}, {"step": "CH3NC(CH3)NCH* → CH3NC(CH3)N* + CH*", "times": "2/5", "rev-vdW-DF2": [-0.21, 1.03, 3.1, 5.0, 6.3], "r²SCAN+rVV10": [-0.15, 1.1, 2.4, 4.4, 5.8], "optB88-vdW": [-0.28, 0.97, 3.8, 5.5, 6.7], "RPBE": [-0.37, 0.91, 4.4, 6.0, 7.2], "bonds_at_the_saddle": "C–N 2.25 Å", "log10_prefactor": 14.0}, {"step": "CH3NC(CH3)N* → CH3NC(CH2)N* + H*", "times": "2/5", "rev-vdW-DF2": [-0.1, 1.26, 0.1, 2.2, 3.6], "r²SCAN+rVV10": [0.01, 1.25, 0.2, 2.2, 3.7], "optB88-vdW": [-0.14, 1.34, -0.8, 1.4, 3.0], "RPBE": [0.09, 1.53, -2.8, -0.3, 1.6], "bonds_at_the_saddle": "C–H 1.55 Å", "log10_prefactor": 13.2}, {"step": "CH3NC(CH2)N* → CH2CN* + CH3N*", "times": "2/5", "rev-vdW-DF2": [0.88, 1.36, -0.1, 2.3, 4.1], "r²SCAN+rVV10": [1.0, 1.55, -2.1, 0.7, 2.6], "optB88-vdW": [0.82, 1.26, 1.0, 3.2, 4.8], "RPBE": [0.93, 1.18, 1.8, 3.9, 5.4], "bonds_at_the_saddle": "C–N 2.07 Å", "log10_prefactor": 14.3}, {"step": "CH2CN* → CHCN* + H*", "times": "2/5", "rev-vdW-DF2": [0.45, 1.5, -0.4, 2.2, 4.0], "r²SCAN+rVV10": [0.63, 1.51, -0.5, 2.1, 3.9], "optB88-vdW": [0.34, 1.52, -0.6, 2.0, 3.8], "RPBE": [0.16, 1.3, 1.8, 4.0, 5.5], "bonds_at_the_saddle": "C–H 1.53 Å", "log10_prefactor": 15.4}, {"step": "CO* → CO(g)", "values": "as above"}, {"step": "2 CH* → C2H2*", "times": "1/5", "rev-vdW-DF2": [-0.87, 0.91, 2.8, 4.5, 5.7], "r²SCAN+rVV10": [-0.76, 0.92, 2.6, 4.4, 5.6], "optB88-vdW": [-1.01, 0.93, 2.5, 4.3, 5.5], "RPBE": [-1.04, 1.05, 1.2, 3.2, 4.6], "bonds_at_the_saddle": "C–C 2.32 Å", "log10_prefactor": 12.5}, {"step": "C2H2* → C2H2(g)", "times": "1/5", "rev-vdW-DF2": [1.75, 1.75, -1.6, 1.5, 3.7], "r²SCAN+rVV10": [1.64, 1.64, -0.4, 2.5, 4.6], "optB88-vdW": [1.84, 1.84, -2.5, 0.8, 3.1], "RPBE": [1.39, 1.39, 2.2, 4.7, 6.4], "log10_prefactor": 17.0}, {"step": "CH3CNCH3* + H* → CH3CHNCH3*", "times": "8/5", "values": "as above"}, {"step": "CH3CHNCH3* → CH3CHNCH3(g)", "times": "8/5", "values": "as above"}, {"step": "CH3N* + H* → CH3NH*", "times": "2", "values": "as above"}, {"step": "CH3NH* → CH2NH* + H*", "times": "2", "values": "as above"}, {"step": "CH2NH* → CH2NH(g)", "times": "2", "values": "as above"}]}, "by_thermodynamics": {"about": "Each reactant's most favourable overall reaction by itself or with the film, whatever its rate, among the calculated solids and this network's gases, by rev-vdW-DF2's free energy at 300 °C.", "Ru(Me-amd)2(CO)2": {"reaction": "16/3 RuAl(s) + Ru(Me-amd)2(CO)2(g) → 2/3 Al2O3(s) + 4 AlN(s) + 19/3 Ru(s) + 11/2 C(s) + 9/2 CH4(g)", "electronic energy, and free energy at 200, 300 and 400 °C with each gas at 1 bar, in eV": {"rev-vdW-DF2": [-15.93, -17.2, -17.38, -17.55], "r²SCAN+rVV10": [-16.79, -18.06, -18.25, -18.41], "optB88-vdW": [-17.0, -18.27, -18.45, -18.62], "RPBE": [-12.39, -13.67, -13.85, -14.01]}, "agreement": "The functionals agree on the sign at 300 °C, where they differ by up to 4.60 eV, or 27% of its mean size."}, "Al(CH3)3": {"reaction": "2 RuAl(s) + Al(CH3)3(g) → Ru2Al3(s) + 3/4 C(s) + 9/4 CH4(g)", "electronic energy, and free energy at 200, 300 and 400 °C with each gas at 1 bar, in eV": {"rev-vdW-DF2": [-2.11, -2.4, -2.47, -2.52], "r²SCAN+rVV10": [-2.29, -2.58, -2.64, -2.7], "optB88-vdW": [-1.95, -2.24, -2.3, -2.36], "RPBE": [-1.98, -2.27, -2.34, -2.4]}, "agreement": "The functionals agree on the sign at 300 °C, where they differ by up to 0.34 eV, or 14% of its mean size."}}, "decomposition_in_the_gas": {"method": "Single points in Gaussian bases in our DFT code, on PBE0-D3(BJ) structures, for the single steps that a search with the learned potential OrbMol-v2 found likeliest. Saddles have transition-state theory's rates, and bonds that break without one a ceiling, from rejoining at every collision. The rates are for 10 Pa of the vapour in 100 Pa of N2, and are forward ones alone, so less is lost where the products rejoin. Surfaces, chains and routes of several steps aren't counted, and can be far faster. Against 5 measured rates of silanes' and aluminium alkyls' eliminations at high pressure, the rates were off by a mean factor of 18.1 in ωB97M-V, 19.8 in PBE0-D3(BJ) and 86.0 in r²SCAN-D4. As free-energy barriers, in ωB97M-V, 8 differences between them of over 0.2 eV (0.68 on average) were 29% off, and 100% had the right sign. So ωB97M-V missed our pass mark (tenfold, with differences under 50% off and 85% right in sign). No transition metal's rate was checked, nor the slowing at low pressure. These rates aren't in the simulation.", "Ru(Me-amd)2(CO)2": {"fastest_at_400_°C": "Ru(Me-amd)2(CO)2 → Ru(Me-amd)2(CO) + CO", "log10 of a ceiling on the calculated channels' forward rate per second at 200, 300 and 400 °C": {"ωB97M-V": [0.5, 3.6, 5.7], "PBE0-D3(BJ)": [-1.7, 1.6, 4.0], "r²SCAN-D4": [-1.7, 2.1, 3.8], "ωB97M(2)": [-1.5, 2.0, 4.4], "CCSD(T)": [-0.5, 2.7, 5.0]}}, "Al(CH3)3": {"fastest_at_400_°C": "Al(CH3)3 → Al(CH3)2 + CH3", "log10 of a ceiling on the calculated channels' forward rate per second at 200, 300 and 400 °C": {"ωB97M-V": [-21.6, -14.8, -9.9], "PBE0-D3(BJ)": [-18.9, -12.6, -8.1], "r²SCAN-D4": [-17.6, -11.4, -7.1], "ωB97M(2)": [-21.1, -14.3, -9.6], "CCSD(T)": [-20.3, -13.7, -9.0]}}}}, "simulated_growth": {"about": "Simulated every 25 °C. Growth is the metal's atoms a nm² in the last cycle, and counts from 0.15. It's unlimited, as in chemical vapour deposition, if it's over 30 or if a dose of the precursor by itself still deposits over a quarter as much after 200 to 1,900 s of it, on the shared steps, which lack any traps or routes that this cycle's add. That deposit may then still be changing, by tenfold or more. What one reactant deposits otherwise is named at about that share, and etching is a net loss of the metal. Such rates assume an endless supply of gas. Self-limited growth needn't be saturated, since the cycle may clear the residues that stop a reactant by itself. A window is where growth is self-limited, the metal's share of the deposit is within 9 at.% of the film's, the precursor doesn't go on depositing with its residues, and no foreign solid is named. One is named only if it's favoured at the end of every dose (in unlimited growth, of the precursor's), among the elements and the incomplete set of compounds, nearly all binary, that were calculated. The face also has to hold over one atom a nm² of each of its foreign elements, even if only in whole ligands, so a solid may be favoured within a window too. Of several, the one that gains most for each of its atoms is named, though another may be more stable. All four functionals put every checked deposition from a halide, a carbonyl or RuO4 too far uphill, by about half of its enthalpy's mean size, so a lack of growth, or etching, may be false even where they agree.", "doubt": "Its outcome depends on steps whose tops weren't found. Any metal from the precursor by itself grows at this compound face's rates, though it would soon cover the face, so such growth may be false. As the precursor lands, a ligand already lets go of much of its hold on the metal, so its binding includes that, and its first barriers aren't those of the whole molecule. Whether a search finds such a form is partly chance, and can make similar precursors' binding differ by over 2 eV. The precursor's carbon has no sink in the model's main runs, so any that stays shuts the face, and limits the growth by assumption. A lack of deposition by the precursor alone, or a window's upper end, is therefore no sign that it's stable. In the other limit, if its carbon can also become graphite with no barrier, which may be too easy, the precursor alone first goes on depositing at 400 °C in rev-vdW-DF2. Only bare C atoms and chains become graphite, so any other fragments can jam the face, and delay that by over 100 K.", "rev-vdW-DF2": {"outcomes": {"50 to 250 °C": "no growth of RuAl, with solid C favoured", "275 to 300 °C": "no growth of RuAl, with solid AlN favoured", "325 to 350 °C": "no growth of RuAl, with solid AlN favoured; the co-reactant by itself, from the clean face, goes on depositing its own metal", "375 to 475 °C": "unlimited growth, off the film's composition, with solid AlN favoured; the co-reactant by itself, from the clean face, goes on depositing its own metal", "500 °C": "unlimited growth, off the film's composition, with solid AlN favoured; a dose converts or removes nearly all of the main solid within reach, so the amounts may depend on that assumed depth; the co-reactant by itself, from the clean face, goes on depositing its own metal", "525 to 550 °C": "unlimited growth, off the film's composition, with solid AlN favoured; the co-reactant by itself, from the clean face, goes on depositing its own metal", "575 to 650 °C": "unlimited growth, off the film's composition, with solid C favoured; the co-reactant by itself, from the clean face, goes on depositing its own metal"}, "°C": [100, 150, 200, 250, 300, 350, 400], "Ru in a cycle": [0, 0, 0, 0, 0, 0.04, 0.49], "Al in a cycle": [0, 0, 0.013, 0.0055, 0.038, 0.36, 3.9], "Ru from the precursor alone, with no sink for its carbon": [0, 0, 0, 0, 0, 0.011, 0.17], "Ru from the precursor alone, if its residues can form solids, and its carbon graphite, with no barrier": [0, 0, 0, 0, 0, 0.012, 0.17], "atoms from Al(CH3)3 alone, in one dose after a long exposure of the clean face": [0, 0, 0.0091, 0, 0.04, 0.56, 5.3], "still_changing_in_the_last_cycle": "225 °C", "C left in broken ligands by its first dose": [0, 0.0072, 0.11, 1.6, 3.5, 2.2, 1.8], "at_350_°C_where_the_cycles_give_no_growth": {"left_on_each_nm2": {"Al*": 8.2, "Ru(CO)*": 3.9, "N*": 1.1, "CHCN*": 0.36}, "most_limiting_step": "Ru(CO)* → Ru* + CO*, in the dose and purge of Al(CH3)3. Its barrier on the bare face is 1.91 eV. Made ten times faster both ways, it raises the growth a few cycles later from 0.04 to 0.31, the most of 44 tried that pile up no residue. Over the last 20 of 200 more cycles the mean growth is 0.14 with that haste, and 0.04 without. It makes a bare adatom, which real growth may not need."}}, "r²SCAN+rVV10": {"outcomes": {"50 to 250 °C": "no growth of RuAl, with solid C favoured", "275 to 300 °C": "no growth of RuAl, with solid AlN favoured; the co-reactant by itself, from the clean face, goes on depositing its own metal", "325 to 400 °C": "the cycles deposit an excess of the co-reactant's metal, with solid AlN favoured; the co-reactant by itself, from the clean face, goes on depositing its own metal", "425 to 525 °C": "unlimited growth, off the film's composition, with solid AlN favoured; the co-reactant by itself, from the clean face, goes on depositing its own metal", "550 °C": "unlimited growth, off the film's composition, with solid AlN favoured; a dose converts or removes nearly all of the main solid within reach, so the amounts may depend on that assumed depth; the co-reactant by itself, from the clean face, goes on depositing its own metal", "575 °C": "unlimited growth, off the film's composition, with solid AlN favoured; the co-reactant by itself, from the clean face, goes on depositing its own metal", "600 to 650 °C": "unlimited growth, off the film's composition, with solid C favoured; the co-reactant by itself, from the clean face, goes on depositing its own metal"}, "°C": [100, 150, 200, 250, 300, 350, 400], "Ru in a cycle": [0, 0, 0, 0, 0, 0.0078, 0.12], "Al in a cycle": [0, 0, 0.007, 0.035, 0.76, 8.5, 67], "Ru from the precursor alone, with no sink for its carbon": [0, 0, 0, 0, 0, 0, 0.039], "Ru from the precursor alone, if its residues can form solids, and its carbon graphite, with no barrier": [0, 0, 0, 0, 0, 0, 0.045], "atoms from Al(CH3)3 alone, in one dose after a long exposure of the clean face": [0, 0, 0.0057, 0.041, 0.78, 8.7, 68], "still_changing_in_the_last_cycle": "250 °C", "C left in broken ligands by its first dose": [0, 0, 0.011, 0.24, 2.1, 3.9, 3.2], "at_300_°C_where_the_cycles_give_no_growth": {"left_on_each_nm2": {"Al*": 5.9, "Ru(CO)*": 3.0, "CH3NC(CH2)N*": 1.1, "N*": 0.58}, "most_limiting_step": "Ru(CO)* → Ru* + CO*, in the dose and purge of Al(CH3)3. Its barrier on the bare face is 1.99 eV. Made ten times faster both ways, it raises the growth a few cycles later from 0.00028 to 0.0028, the most of 1 tried that pile up no residue. Over the last 20 of 200 more cycles the mean growth is 0.0027 with that haste, and 0.00028 without. It makes a bare adatom, which real growth may not need."}}, "optB88-vdW": {"outcomes": {"50 to 225 °C": "no growth of RuAl, with solid C favoured", "250 to 325 °C": "no growth of RuAl, with solid AlN favoured", "350 to 375 °C": "no growth of RuAl, with solid AlN favoured; the co-reactant by itself, from the clean face, goes on depositing its own metal", "400 to 475 °C": "unlimited growth, off the film's composition, with solid AlN favoured; the co-reactant by itself, from the clean face, goes on depositing its own metal", "500 °C": "unlimited growth, off the film's composition, with solid AlN favoured; a dose converts or removes nearly all of the main solid within reach, so the amounts may depend on that assumed depth; the co-reactant by itself, from the clean face, goes on depositing its own metal", "525 °C": "unlimited growth, off the film's composition, with solid AlN favoured; the co-reactant by itself, from the clean face, goes on depositing its own metal", "550 to 650 °C": "unlimited growth, off the film's composition, with solid C favoured; the co-reactant by itself, from the clean face, goes on depositing its own metal"}, "°C": [100, 150, 200, 250, 300, 350, 400], "Ru in a cycle": [0, 0, 0, 0, 0, 0.029, 0.38], "Al in a cycle": [0, 0, 0.011, 0.0052, 0.03, 0.27, 2.9], "Ru from the precursor alone, with no sink for its carbon": [0, 0, 0, 0, 0, 0.0088, 0.13], "Ru from the precursor alone, if its residues can form solids, and its carbon graphite, with no barrier": [0, 0, 0, 0, 0, 0.0097, 0.13], "atoms from Al(CH3)3 alone, in one dose after a long exposure of the clean face": [0, 0, 0.0087, 0, 0.01, 0.31, 3.1], "still_changing_in_the_last_cycle": "300 and 350 °C", "C left in broken ligands by its first dose": [0.014, 0.027, 0.099, 0.97, 2.7, 1.1, 0.54], "at_375_°C_where_the_cycles_give_no_growth": {"left_on_each_nm2": {"Al*": 9.2, "Ru(CO)*": 2.8, "N*": 1.7, "Ru(CO)2*": 0.88}, "most_limiting_step": "Ru(CO)* → Ru* + CO*, in the dose and purge of Al(CH3)3. Its barrier on the bare face is 1.91 eV. Made ten times faster both ways, it raises the growth a few cycles later from 0.11 to 0.45, the most of 38 tried that pile up no residue. Over the last 20 of 200 more cycles the mean growth is 0.25 with that haste, and 0.11 without. It makes a bare adatom, which real growth may not need."}}, "RPBE": {"outcomes": {"50 to 125 °C": "no growth of RuAl", "150 to 250 °C": "no growth of RuAl, with solid C favoured", "275 to 375 °C": "no growth of RuAl", "400 to 600 °C": "no growth of RuAl; the co-reactant by itself, from the clean face, goes on depositing its own metal", "625 to 650 °C": "the cycles deposit an excess of the co-reactant's metal; the co-reactant by itself, from the clean face, goes on depositing its own metal"}, "°C": [100, 150, 200, 250, 300, 350, 400], "Ru in a cycle": [0, 0, 0, 0, 0, 0, 0], "Al in a cycle": [0, 0, 0, 0.024, 0.06, 0.092, 0.12], "Ru from the precursor alone, with no sink for its carbon": [0, 0, 0, 0, 0, 0, 0], "Ru from the precursor alone, if its residues can form solids, and its carbon graphite, with no barrier": [0, 0, 0, 0, 0, 0, 0], "atoms from Al(CH3)3 alone, in one dose after a long exposure of the clean face": [0, 0, 0, 0.021, 0.059, 0.11, 0.18], "still_changing_in_the_last_cycle": "325 to 475 °C", "C left in broken ligands by its first dose": [0, 0, 0, 0, 0, 0, 0], "at_400_°C_where_the_cycles_give_no_growth": {"left_on_each_nm2": {"Al*": 4.2}}}, "rev-vdW-DF2, if every adsorbate crowds every other": {"50 to 250 °C": "no growth of RuAl, with solid C favoured", "275 to 325 °C": "no growth of RuAl, with solid AlN favoured", "350 °C": "no growth of RuAl, with solid AlN favoured; the co-reactant by itself, from the clean face, goes on depositing its own metal", "375 °C": "the cycles deposit an excess of the co-reactant's metal, with solid AlN favoured; the co-reactant by itself, from the clean face, goes on depositing its own metal", "400 to 500 °C": "unlimited growth, off the film's composition, with solid AlN favoured; the co-reactant by itself, from the clean face, goes on depositing its own metal", "525 to 625 °C": "unlimited growth, off the film's composition, with solid C favoured; the co-reactant by itself, from the clean face, goes on depositing its own metal", "650 °C": "unlimited growth, off the film's composition; the co-reactant by itself, from the clean face, goes on depositing its own metal"}}, "one_simulated_cycle": {"about": "Cycle 100 of rev-vdW-DF2's simulation at 375 °C, on each nm². Only the largest amounts are given.", "doses": [{"dose": "Ru(Me-amd)2(CO)2", "gases_given_off_less_taken_up": {"CH3CHNCH3(g)": 0.27, "CO(g)": 0.2, "Ru(Me-amd)2(CO)2(g)": -0.15, "CH2NH(g)": 0.11, "C2H2(g)": 0.089, "HCN(g)": 0.08, "H2(g)": 0.044}, "left_after_its_purge": {"Al*": 8.3, "Ru(CO)*": 3.9, "N*": 1.2, "Ru(CO)2*": 0.4, "CHCN*": 0.18}, "change_in_solids": {"Al(s)": -0.18}}, {"dose": "Al(CH3)3", "gases_given_off_less_taken_up": {"CH3(g)": 3.6, "Al(CH3)3(g)": -1.2, "CO(g)": 0.11, "N2(g)": 0.031, "H2(g)": 0.029, "CH4(g)": 0.026, "C2H2(g)": 0.026}, "left_after_its_purge": {"Al*": 8.3, "Ru(CO)*": 3.8, "N*": 1.1, "Ru(CO)2*": 0.4, "CHCN*": 0.17}, "change_in_solids": {"Al(s)": 0.62, "RuAl6(s)": 0.09}}]}, "simulated_window_up_to_400_°C": {"rev-vdW-DF2": "none", "r²SCAN+rVV10": "none", "optB88-vdW": "none", "RPBE": "none", "agreement": "No functional has one.", "rev-vdW-DF2, if every adsorbate crowds every other": "none", "rev-vdW-DF2, if the steps whose tops weren't found have no barrier": "none"}}